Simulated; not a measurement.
{"formula": "ZnS", "space_group": "P6_3mc", "property": "point defect", "of": {"defect": "In on Zn's site", "site": ["Zn", "2b", "1/3", "2/3", 0.75]}, "method": {"name": "HSE06 supercell at one k-point, with the atoms held where r²SCAN left them after a search in PBEsol, and corrected for its size", "program": "VASP 6.6.1, with our DFT code for the band gap and the permittivities, and pydefect 0.10.1 for the correction", "known_error": "Twenty donors' levels were 0.13 eV from measured ones on average, but the eight deeper than 0.1 eV were 0.3 off and the worst 1.2."}, "notes": ["Only the nearest neighbours are listed, so longer bonds may be left out.", "The remaining notes are on the crystal's structure and ground state.", "The gap in r²SCAN is typically 20 to 30% too narrow, by our tests."], "caution": "Some of these results are doubtful; see the notes after them.", "structure": {"cell": {"a": 3.81, "c": 24.913}, "sites": [["Zn", "2a", 0, 0, 0], ["Zn", "2b", "1/3", "2/3", 0.1249], ["Zn", "2b", "1/3", "2/3", 0.3751], ["Zn", "2b", "1/3", "2/3", 0.75], ["S", "2a", 0, 0, 0.0937], ["S", "2b", "1/3", "2/3", 0.2186], ["S", "2b", "1/3", "2/3", 0.4688], ["S", "2b", "1/3", "2/3", 0.8438]], "relaxed_in": "r²SCAN", "starting_structure": "a measured one from the Crystallography Open Database"}, "values": {"host_band_gap_eV": 3.39, "stable_charges": null, "transition_levels": [{"charges": "+1/-1", "above_valence_band_eV": null, "below_conduction_band_eV": null}]}, "ground_state": {"method": "r²SCAN", "program": "our DFT code", "energy_above_hull_meV_per_atom": 0, "magnetic_order": "none"}, "notes_on_the_results": {"notes": ["Charges from +1 to −1 were calculated, in a supercell of 112 atoms whose images lie 10.1 Å apart. There, at one mean-value k-point, away from Γ, VASP relaxed twelve defect structures with PBEsol, and then, with r²SCAN, the best at each charge that the defect held. A relaxation stops, often at its first step in the second functional, once it is predicted to gain under 4 meV more in the first or 8 meV in the second, and that gain is counted. One that runs out of steps may have up to 50 meV left. The size correction (after Kumagai and Oba) uses a static permittivity of 8.5 to 8.6 by axis. Of three sites it is on the one that is lowest at a charge of +1, by 0.01 and 0.02 eV in PBEsol. Its other charges were started only there, and on another site its levels may differ. Of the four sites that Zn has, only three were calculated.", "VASP then ran HSE06 on four of the defect's structures and on the perfect cell, with the atoms held. Those are the states that were stable in r²SCAN or might become so, and the hybrid hasn't tested any other charge. The valence-band top is the perfect cell's highest level, moved by r²SCAN's step from its k-point to the true top, and the gap of 3.4 eV is HSE06's by our DFT code.", "As the Fermi level rises through the gap, the defect's charge seems to go from +1 to −1. (+1/−1) isn't settled: at a charge of 0, the study in r²SCAN, with self-interaction taken out, traps its electron, and the hybrid binds it less than that study does, and by under 0.6 eV if at all, on a structure from that study. Whatever that state's energy, the charges +1 and −1 cross 3.15 eV above the valence-band top and 0.23 eV below the conduction-band bottom, so the donor level is at least that deep. The charge of −1 may not be stable at all, since the state at a charge of 0 may lie lower.", "Counting from the valence-band top, the study from r²SCAN's energies, in the same gap, has (+1/0) at 2.76 eV. That study's energy at a charge of 0 isn't plain r²SCAN's, whose self-interaction tends to spread a carrier. The trapped electron's energy is taken from its orbital, as calculated in the same structure without that carrier. Not all of that study's levels are settled.", "At a charge of +1, it has 4 S at 2.46 Å, where Zn had 4 S at 2.34 Å. At a charge of −1, it has 4 S at 2.69 to 2.99 Å and 2 Zn at 3.07 to 3.13 Å, where Zn had 4 S at 2.34 Å, and lies 0.9 Å off the site.", "With self-interaction taken out, the study in r²SCAN traps an electron 0.63 eV from the conduction-band bottom, at a charge of 0. Methods can differ by half an eV or more on such a carrier, even on one structure.", "These further numbers aren't settled. A state at a charge of 0 isn't counted, since a carrier is bound less than in r²SCAN with its self-interaction taken out. If it is counted, then by HSE06's own states, at +1, 0 and −1, the metastable (+1/0) lies 0.22 eV below the conduction-band bottom.", "No starting structure put a second electron into the first one's distortion, so a state with two may lie lower than any here, which would deepen its level or add one.", "HSE06 often makes so wide a gap too narrow, by a few tenths of an eV or, in the widest, by over 2 eV, so levels may lie further from one edge or both than is given, and one just inside the true gap may be missed.", "Another form of this crystal is 1 meV per atom lower, so this one may be unstable to a distortion that this supercell can't hold."]}, "run_times": {"this_property": ["Our DFT code, r²SCAN single point (16 atoms, 36 k-points): 8 s on 4 vCPUs (Intel Xeon 6975P-C).", "Our DFT code, HSE06 single point (16 atoms, 36 k-points): 28 s on 16 vCPUs (AMD EPYC).", "Our DFT code, r²SCAN single point with band energies (16 atoms, 128 k-points, bands at 4 k-points): 19 s on 4 vCPUs (Intel Xeon 6975P-C).", "Our DFT code, r²SCAN DFPT Γ-point phonons, permittivity and Born charges with their ground state (16 atoms, 98 k-points, further k-points of its own for the field's response): 97 s on 16 vCPUs (AMD EPYC).", "pydefect, finite-size charge corrections, 18 runs: 2 to 5 s each on 4 vCPUs, summing to 56 s.", "Its runs, timed or not, include those on the perfect crystal, and the semilocal search for the defect's structures."]}}